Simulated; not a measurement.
{"material": "amorphous Si₀.₇Hf₀.₃O₂ on Ga₂AsP", "family": "amorphous insulators on silicon, germanium and other cubic channels", "design": {"channel": "Ga2AsP", "host": "Si", "guest": "Hf", "share": 0.3, "nitrogen": 0}, "what": "one periodic stack of amorphous Si₀.₇Hf₀.₃O₂ and Ga₂AsP(001), with two interfaces", "formula": "Ga48Hf13As20O100P20Si31", "method": "A stack is periodic, with two abrupt interfaces on Ga₂AsP(001), and has no native oxide, interlayer, hydrogen or fixed charge. Both of the channel's faces end in Ga. The insulator has just enough extra anions to take the electrons of the faces' cut bonds. The channel is an unstrained, ordered cell of eight atoms, and not a random alloy. The insulator was melted and quenched between the faces by the learned potential PET-MAD, with every mass set to 25 u, under restraints that keep the channel whole, its back bonds free of anions, the anions apart and the film unpolarised. Then r²SCAN relaxed it for up to about eight steps at one k-point, with the channel's inner planes held, and lined up the two sides by the potentials at their atoms. The insulator's edges are medians over 6 cells of the glass alone, which PET-MAD quenched and r²SCAN relaxed. They are from PBE0 with 1/ε∞ of exact exchange, in one snapshot of PET-MAD's zero-point and 300 K vibrations. The channel's edges are HSE06's at r²SCAN's lattice, with the valence edge raised as spin–orbit coupling raises r²SCAN's. The code is our DFT code, but for the channel's lattice and spin–orbit shift and the glass's ε∞, which are VASP's.", "check_against_measurements": {"summary": "This method failed its check, against internal photoemission from one group on 12 channels and photoemission from seven groups on silicon. Between channels, a change in the insulator's conduction edge over the channel's valence edge was 0.68 eV off (root mean square), where 0.5 was allowed and predicting no change gives 0.70. A change of insulator was 0.69 eV off for electrons, against 0.64, and 0.87 for holes, against 0.92. Without silica, both were about twice as far off as predicting no change. Against internal photoemission, the conduction edges of insulators other than silica lay 0.5 eV too low on silicon, on average, and 0.5 eV too high on germanium. Barriers for holes were 0.7 eV too high on average, and Al₂O₃'s and HfO₂'s on silicon 0.9 to 2.3 eV too high. Nine of the alloy channels weren't compared, SiGe among them. The channel's gap, which the barrier for electrons subtracts, is unchecked, as are the density, the permittivity and the bonds.", "properties": {}}, "caveats": ["The potential feels no long-range field, and it sets where the ions near the interface end up, and so the interface's dipole. Melting eight pairs again in r²SCAN moved their mean barriers by up to 0.7 eV, and the standard errors leave that out.", "A stack has a gap if r²SCAN gives it over 0.3 eV at its one k-point. The others are averaged in, and the mean is unsound if they are the majority.", "By our own rule, a cell is partly crystallised if its cations' strongest Bragg peak is over half a perfect crystal's. Glassy ones have 0.15 to 0.4 of it, and some lie between.", "The hybrid's gaps of these glasses can miss those of real films by about 2 eV either way. Silica's is 9.9 eV against a measured 8.9 (Afanas'ev and Stesmans, 2000)."], "this_stack": {"electron_barrier_ev": 3.253, "hole_barrier_ev": 3.378, "r2scan_gap_at_one_k_point_ev": 1.734}, "mean_of_all_stacks": {"electron_barrier_ev": 2.829, "hole_barrier_ev": 3.803, "percent_with_a_gap": 100.0}, "partly_crystallised": false, "strongest_bragg_peak_of_the_cations": 0.245, "mean_atom_of_the_channel_faces": {"bonds_to_insulator_anions": 1.938, "bonds_to_insulator_cations": 0.0, "bonds_along_the_face": 0.0, "share_with_under_four_bonds": 0.125}, "largest_force_left_ev_angstrom": 0.118, "quench_ps": 13.8, "structure_from_learned_potential": {"lattice_angstrom": [[11.115, 0.0, 0.0], [0.0, 11.115, 0.0], [0.0, 0.0, 33.766]], "sites_fractional": [["Ga", 0.9378, 0.9741, 0.4152], ["Ga", 0.2221, 0.244, 0.4171], ["Ga", 0.9994, 0.4524, 0.4152], ["Ga", 0.2489, 0.7705, 0.4056], ["Ga", 0.4593, 0.9556, 0.4092], ["Ga", 0.7655, 0.2623, 0.4016], ["Ga", 0.5349, 0.5127, 0.4088], ["Ga", 0.7526, 0.7403, 0.4079], ["P", 0.1299, 0.3679, 0.3685], ["As", 0.3707, 0.1276, 0.3764], ["P", 0.1118, 0.8917, 0.3724], ["As", 0.3798, 0.6262, 0.372], ["P", 0.6381, 0.3868, 0.3652], ["As", 0.8702, 0.1141, 0.3645], ["P", 0.6181, 0.8663, 0.3714], ["As", 0.8895, 0.6116, 0.3734], ["Ga", 0.0058, 0.2461, 0.3282], ["Ga", 0.2425, 0.0061, 0.3308], ["Ga", 0.009, 0.7505, 0.3313], ["Ga", 0.2477, 0.5017, 0.33], ["Ga", 0.5062, 0.2509, 0.331], ["Ga", 0.736, 0.9942, 0.3276], ["Ga", 0.5008, 0.7454, 0.3281], ["Ga", 0.756, 0.5098, 0.327], ["P", 0.125, 0.125, 0.288], ["As", 0.375, 0.375, 0.288], ["P", 0.125, 0.625, 0.288], ["As", 0.375, 0.875, 0.288], ["P", 0.625, 0.125, 0.288], ["As", 0.875, 0.375, 0.288], ["P", 0.625, 0.625, 0.288], ["As", 0.875, 0.875, 0.288], ["Ga", 0.0044, 0.0, 0.2469], ["Ga", 0.2456, 0.25, 0.2469], ["Ga", 0.0044, 0.5, 0.2469], ["Ga", 0.2456, 0.75, 0.2469], ["Ga", 0.5044, 0.0, 0.2469], ["Ga", 0.7456, 0.25, 0.2469], ["Ga", 0.5044, 0.5, 0.2469], ["Ga", 0.7456, 0.75, 0.2469], ["P", 0.125, 0.375, 0.2057], ["As", 0.375, 0.125, 0.2057], ["P", 0.125, 0.875, 0.2057], ["As", 0.375, 0.625, 0.2057], ["P", 0.625, 0.375, 0.2057], ["As", 0.875, 0.125, 0.2057], ["P", 0.625, 0.875, 0.2057], ["As", 0.875, 0.625, 0.2057], ["Ga", 0.0044, 0.25, 0.1646], ["Ga", 0.2456, 0.0, 0.1646], ["Ga", 0.0044, 0.75, 0.1646], ["Ga", 0.2456, 0.5, 0.1646], ["Ga", 0.5044, 0.25, 0.1646], ["Ga", 0.7456, 0.0, 0.1646], ["Ga", 0.5044, 0.75, 0.1646], ["Ga", 0.7456, 0.5, 0.1646], ["P", 0.125, 0.125, 0.1234], ["As", 0.375, 0.375, 0.1234], ["P", 0.125, 0.625, 0.1234], ["As", 0.375, 0.875, 0.1234], ["P", 0.625, 0.125, 0.1234], ["As", 0.875, 0.375, 0.1234], ["P", 0.625, 0.625, 0.1234], ["As", 0.875, 0.875, 0.1234], ["Ga", 0.9977, 0.0044, 0.0824], ["Ga", 0.2472, 0.2496, 0.0842], ["Ga", 0.004, 0.5031, 0.0813], ["Ga", 0.243, 0.7501, 0.0817], ["Ga", 0.5077, 0.9971, 0.0825], ["Ga", 0.7506, 0.2478, 0.083], ["Ga", 0.5045, 0.5059, 0.0835], ["Ga", 0.7457, 0.7542, 0.0794], ["P", 0.1348, 0.3777, 0.0412], ["As", 0.3782, 0.1259, 0.0452], ["P", 0.1219, 0.8845, 0.0442], ["As", 0.3862, 0.6371, 0.0414], ["P", 0.6323, 0.3787, 0.0449], ["As", 0.8676, 0.1258, 0.0367], ["P", 0.621, 0.8828, 0.0355], ["As", 0.8882, 0.6375, 0.0374], ["Ga", 0.0473, 0.2137, 0.0096], ["Ga", 0.2461, 0.0061, 0.0045], ["Ga", 0.0272, 0.7687, 0.9956], ["Ga", 0.2976, 0.4725, 0.0075], ["Ga", 0.5062, 0.2545, 0.0081], ["Ga", 0.7218, 0.022, 0.9917], ["Ga", 0.4755, 0.7826, 0.9928], ["Ga", 0.7241, 0.5325, 0.0095], ["O", 0.5149, 0.7021, 0.4883], ["Si", 0.4441, 0.0599, 0.6194], ["Si", 0.4091, 0.0758, 0.7125], ["Si", 0.1618, 0.187, 0.8105], ["O", 0.1372, 0.067, 0.784], ["O", 0.2307, 0.2558, 0.9228], ["O", 0.2708, 0.8886, 0.8083], ["O", 0.3053, 0.002, 0.7351], ["Si", 0.5782, 0.915, 0.76], ["Si", 0.9732, 0.1966, 0.4584], ["O", 0.8993, 0.0687, 0.46], ["O", 0.6554, 0.033, 0.488], ["O", 0.7891, 0.588, 0.748], ["O", 0.0249, 0.6169, 0.6596], ["O", 0.1688, 0.6807, 0.9919], ["Hf", 0.0502, 0.4533, 0.6821], ["O", 0.9597, 0.5437, 0.8047], ["O", 0.8241, 0.6527, 0.5946], ["O", 0.236, 0.7263, 0.9167], ["O", 0.9991, 0.0643, 0.7086], ["O", 0.8934, 0.1167, 0.6425], ["O", 0.5929, 0.041, 0.9065], ["O", 0.1923, 0.8584, 0.5202], ["O", 0.9677, 0.4917, 0.5485], ["O", 0.0155, 0.9095, 0.6501], ["O", 0.09, 0.1579, 0.4328], ["Si", 0.1842, 0.6281, 0.9474], ["O", 0.396, 0.4898, 0.8064], ["O", 0.6828, 0.8114, 0.8947], ["Hf", 0.3355, 0.8725, 0.9175], ["O", 0.8588, 0.3522, 0.87], ["O", 0.6873, 0.9515, 0.7885], ["Hf", 0.6496, 0.6546, 0.9212], ["O", 0.6162, 0.8144, 0.7278], ["Si", 0.8801, 0.4913, 0.7679], ["O", 0.5222, 0.1787, 0.6103], ["Hf", 0.4109, 0.3503, 0.7737], ["O", 0.6034, 0.1498, 0.9756], ["O", 0.3171, 0.0717, 0.5957], ["O", 0.7785, 0.9733, 0.9444], ["O", 0.5773, 0.2853, 0.7725], ["O", 0.8638, 0.2629, 0.5834], ["O", 0.3898, 0.6967, 0.8401], ["O", 0.6623, 0.194, 0.4342], ["O", 0.9888, 0.2457, 0.5022], ["O", 0.6447, 0.3288, 0.8425], ["Si", 0.5923, 0.3905, 0.5274], ["Si", 0.7113, 0.9513, 0.9017], ["O", 0.2091, 0.3761, 0.6807], ["O", 0.6574, 0.4894, 0.8967], ["O", 0.4848, 0.8522, 0.7898], ["Si", 0.7176, 0.3639, 0.8821], ["O", 0.2724, 0.3066, 0.4637], ["O", 0.0328, 0.1959, 0.8945], ["O", 0.4404, 0.8336, 0.5471], ["O", 0.2591, 0.2683, 0.7877], ["Hf", 0.9559, 0.7557, 0.6331], ["O", 0.8278, 0.859, 0.4382], ["Hf", 0.7819, 0.9112, 0.499], ["O", 0.1335, 0.6829, 0.4287], ["O", 0.9038, 0.3111, 0.4326], ["O", 0.5948, 0.7263, 0.5967], ["O", 0.0555, 0.5705, 0.9353], ["Si", 0.595, 0.173, 0.9261], ["Si", 0.2177, 0.9523, 0.7696], ["O", 0.4489, 0.3784, 0.5173], ["Si", 0.174, 0.1439, 0.8981], ["Si", 0.4113, 0.3206, 0.4745], ["Hf", 0.9109, 0.6526, 0.5395], ["Hf", 0.7384, 0.7054, 0.7082], ["Hf", 0.0017, 0.3179, 0.5537], ["O", 0.6765, 0.5951, 0.6595], ["O", 0.4784, 0.2477, 0.9151], ["O", 0.2229, 0.1509, 0.8525], ["Hf", 0.355, 0.372, 0.9224], ["O", 0.657, 0.6185, 0.4352], ["O", 0.4776, 0.405, 0.4425], ["O", 0.9634, 0.348, 0.6468], ["O", 0.1347, 0.1092, 0.9835], ["O", 0.9878, 0.7916, 0.9437], ["O", 0.7973, 0.3814, 0.783], ["Hf", 0.5794, 0.3347, 0.6247], ["O", 0.1435, 0.2354, 0.5765], ["O", 0.0246, 0.6804, 0.4973], ["O", 0.0321, 0.2509, 0.8199], ["O", 0.4863, 0.7588, 0.9392], ["O", 0.3592, 0.8597, 0.441], ["O", 0.4073, 0.3634, 0.9832], ["Hf", 0.9681, 0.9307, 0.7455], ["Si", 0.3255, 0.5663, 0.8393], ["Si", 0.1757, 0.1066, 0.5965], ["O", 0.8235, 0.6311, 0.9296], ["O", 0.78, 0.788, 0.6493], ["O", 0.3462, 0.4908, 0.8797], ["Si", 0.7068, 0.6837, 0.6231], ["O", 0.0764, 0.4815, 0.4611], ["O", 0.943, 0.9027, 0.5235], ["Si", 0.6969, 0.2891, 0.7992], ["O", 0.0984, 0.0026, 0.5733], ["O", 0.6543, 0.5054, 0.5051], ["O", 0.3833, 0.2229, 0.7136], ["O", 0.7328, 0.2948, 0.6493], ["Si", 0.7854, 0.0227, 0.815], ["O", 0.0683, 0.4311, 0.8665], ["O", 0.4167, 0.0422, 0.6663], ["O", 0.2595, 0.6305, 0.4918], ["O", 0.6832, 0.8844, 0.5478], ["O", 0.6089, 0.4125, 0.5738], ["O", 0.2729, 0.5134, 0.9545], ["O", 0.0268, 0.7674, 0.5752], ["O", 0.469, 0.1828, 0.475], ["O", 0.184, 0.5924, 0.8294], ["Si", 0.9949, 0.3044, 0.8637], ["O", 0.7082, 0.2586, 0.9161], ["Si", 0.0481, 0.5584, 0.8427], ["O", 0.6596, 0.2694, 0.5105], ["Si", 0.6156, 0.1684, 0.478], ["O", 0.7795, 0.0013, 0.8625], ["Si", 0.3947, 0.836, 0.8265], ["O", 0.6239, 0.6129, 0.9786], ["O", 0.1256, 0.8581, 0.75], ["O", 0.1315, 0.1105, 0.6425], ["Si", 0.8606, 0.2545, 0.6316], ["Si", 0.6405, 0.6359, 0.4849], ["O", 0.3864, 0.4454, 0.726], ["O", 0.9856, 0.6628, 0.8707], ["O", 0.5291, 0.0346, 0.7365], ["O", 0.8802, 0.8048, 0.7186], ["Hf", 0.3499, 0.7825, 0.5003], ["Si", 0.0108, 0.0515, 0.6616], ["O", 0.762, 0.7102, 0.5005], ["Si", 0.0737, 0.8856, 0.546], ["O", 0.419, 0.9056, 0.8674], ["Si", 0.9579, 0.6693, 0.9183], ["O", 0.9108, 0.9746, 0.7982], ["O", 0.9742, 0.4486, 0.7335], ["O", 0.3557, 0.909, 0.9778], ["O", 0.7659, 0.1628, 0.8046], ["Si", 0.1274, 0.6153, 0.4712], ["O", 0.2172, 0.0129, 0.914], ["O", 0.4332, 0.3778, 0.6531], ["Si", 0.5623, 0.8511, 0.5725], ["Si", 0.3492, 0.356, 0.6908], ["O", 0.5272, 0.9493, 0.6058]]}, "structure_after_r2scan": {"lattice_angstrom": [[11.115, 0.0, 0.0], [0.0, 11.115, 0.0], [0.0, 0.0, 33.766]], "sites_fractional": [["Ga", 0.9332, 0.9718, 0.4167], ["Ga", 0.2215, 0.2447, 0.4169], ["Ga", 0.996, 0.4496, 0.4142], ["Ga", 0.2471, 0.7722, 0.4068], ["Ga", 0.4579, 0.9547, 0.4108], ["Ga", 0.7628, 0.2592, 0.4028], ["Ga", 0.5331, 0.5103, 0.4093], ["Ga", 0.7495, 0.7384, 0.4088], ["P", 0.1283, 0.3665, 0.3679], ["As", 0.3693, 0.1255, 0.3766], ["P", 0.1101, 0.8911, 0.3727], ["As", 0.3767, 0.6248, 0.3734], ["P", 0.6374, 0.3847, 0.3657], ["As", 0.8696, 0.1128, 0.3652], ["P", 0.6156, 0.865, 0.3719], ["As", 0.8879, 0.6116, 0.3739], ["Ga", 0.0048, 0.2442, 0.3282], ["Ga", 0.2412, 0.005, 0.3309], ["Ga", 0.0084, 0.7497, 0.3313], ["Ga", 0.2466, 0.5012, 0.33], ["Ga", 0.5054, 0.249, 0.3312], ["Ga", 0.7346, 0.9932, 0.328], ["Ga", 0.4988, 0.7433, 0.3286], ["Ga", 0.7549, 0.5087, 0.3273], ["P", 0.125, 0.125, 0.288], ["As", 0.375, 0.375, 0.288], ["P", 0.125, 0.625, 0.288], ["As", 0.375, 0.875, 0.288], ["P", 0.625, 0.125, 0.288], ["As", 0.875, 0.375, 0.288], ["P", 0.625, 0.625, 0.288], ["As", 0.875, 0.875, 0.288], ["Ga", 0.0044, 0.0, 0.2469], ["Ga", 0.2456, 0.25, 0.2469], ["Ga", 0.0044, 0.5, 0.2469], ["Ga", 0.2456, 0.75, 0.2469], ["Ga", 0.5044, 0.0, 0.2469], ["Ga", 0.7456, 0.25, 0.2469], ["Ga", 0.5044, 0.5, 0.2469], ["Ga", 0.7456, 0.75, 0.2469], ["P", 0.125, 0.375, 0.2057], ["As", 0.375, 0.125, 0.2057], ["P", 0.125, 0.875, 0.2057], ["As", 0.375, 0.625, 0.2057], ["P", 0.625, 0.375, 0.2057], ["As", 0.875, 0.125, 0.2057], ["P", 0.625, 0.875, 0.2057], ["As", 0.875, 0.625, 0.2057], ["Ga", 0.0044, 0.25, 0.1646], ["Ga", 0.2456, 0.0, 0.1646], ["Ga", 0.0044, 0.75, 0.1646], ["Ga", 0.2456, 0.5, 0.1646], ["Ga", 0.5044, 0.25, 0.1646], ["Ga", 0.7456, 0.0, 0.1646], ["Ga", 0.5044, 0.75, 0.1646], ["Ga", 0.7456, 0.5, 0.1646], ["P", 0.125, 0.125, 0.1234], ["As", 0.375, 0.375, 0.1234], ["P", 0.125, 0.625, 0.1234], ["As", 0.375, 0.875, 0.1234], ["P", 0.625, 0.125, 0.1234], ["As", 0.875, 0.375, 0.1234], ["P", 0.625, 0.625, 0.1234], ["As", 0.875, 0.875, 0.1234], ["Ga", 0.9977, 0.0041, 0.0822], ["Ga", 0.2469, 0.248, 0.0845], ["Ga", 0.0038, 0.5023, 0.0823], ["Ga", 0.2407, 0.7499, 0.0816], ["Ga", 0.5068, 0.998, 0.0824], ["Ga", 0.7465, 0.2526, 0.0815], ["Ga", 0.5102, 0.5037, 0.0815], ["Ga", 0.7399, 0.7558, 0.0802], ["P", 0.131, 0.3759, 0.0427], ["As", 0.3771, 0.1253, 0.0449], ["P", 0.1205, 0.8835, 0.0432], ["As", 0.3797, 0.6313, 0.0418], ["P", 0.6404, 0.3867, 0.0395], ["As", 0.8636, 0.1233, 0.0371], ["P", 0.6145, 0.8789, 0.0355], ["As", 0.8828, 0.6375, 0.0415], ["Ga", 0.0418, 0.2147, 0.011], ["Ga", 0.2453, 0.005, 0.0037], ["Ga", 0.0159, 0.7573, 0.9993], ["Ga", 0.2932, 0.4643, 0.008], ["Ga", 0.5068, 0.2554, 0.0085], ["Ga", 0.7176, 0.0181, 0.9929], ["Ga", 0.4701, 0.7681, 0.9929], ["Ga", 0.7417, 0.545, 0.9987], ["O", 0.5116, 0.6974, 0.488], ["Si", 0.437, 0.0532, 0.6194], ["Si", 0.3932, 0.0603, 0.7132], ["Si", 0.1368, 0.1633, 0.812], ["O", 0.1213, 0.0549, 0.7799], ["O", 0.2157, 0.2384, 0.9182], ["O", 0.264, 0.8779, 0.8025], ["O", 0.2822, 0.9794, 0.7287], ["Si", 0.5648, 0.8977, 0.7629], ["Si", 0.9731, 0.1965, 0.4587], ["O", 0.8999, 0.0686, 0.4606], ["O", 0.653, 0.0283, 0.4903], ["O", 0.7728, 0.5666, 0.7492], ["O", 0.0119, 0.5927, 0.6609], ["O", 0.1541, 0.6654, 0.9937], ["Hf", 0.0319, 0.4286, 0.6832], ["O", 0.9357, 0.5204, 0.8079], ["O", 0.8119, 0.6396, 0.5954], ["O", 0.2048, 0.7079, 0.9181], ["O", 0.9705, 0.0479, 0.7091], ["O", 0.8798, 0.0918, 0.64], ["O", 0.5777, 0.0167, 0.9107], ["O", 0.1846, 0.8445, 0.5215], ["O", 0.9611, 0.4779, 0.5522], ["O", 0.9986, 0.8849, 0.653], ["O", 0.0896, 0.16, 0.4329], ["Si", 0.1628, 0.6081, 0.9498], ["O", 0.3527, 0.4843, 0.8062], ["O", 0.6823, 0.7908, 0.9048], ["Hf", 0.3056, 0.8541, 0.9196], ["O", 0.8383, 0.3395, 0.8717], ["O", 0.6901, 0.9386, 0.783], ["Hf", 0.616, 0.6405, 0.9248], ["O", 0.5882, 0.7893, 0.7318], ["Si", 0.8622, 0.4687, 0.7693], ["O", 0.508, 0.1738, 0.6068], ["Hf", 0.3804, 0.3407, 0.7763], ["O", 0.5952, 0.1408, 0.9767], ["O", 0.3052, 0.0573, 0.5988], ["O", 0.7765, 0.9731, 0.9453], ["O", 0.5482, 0.2784, 0.7754], ["O", 0.8499, 0.244, 0.5826], ["O", 0.3615, 0.6888, 0.8416], ["O", 0.662, 0.1831, 0.4345], ["O", 0.9895, 0.2442, 0.5028], ["O", 0.623, 0.3371, 0.843], ["Si", 0.5888, 0.3854, 0.5285], ["Si", 0.7019, 0.9355, 0.9055], ["O", 0.1906, 0.3521, 0.6799], ["O", 0.6353, 0.4721, 0.9029], ["O", 0.4901, 0.8467, 0.8002], ["Si", 0.6967, 0.3518, 0.8837], ["O", 0.2738, 0.3063, 0.4631], ["O", 0.0081, 0.1775, 0.8976], ["O", 0.4328, 0.8191, 0.549], ["O", 0.2379, 0.2521, 0.7946], ["Hf", 0.9465, 0.7318, 0.6335], ["O", 0.8229, 0.8566, 0.4397], ["Hf", 0.7754, 0.9023, 0.5012], ["O", 0.13, 0.6952, 0.4327], ["O", 0.9009, 0.3104, 0.4335], ["O", 0.5853, 0.7176, 0.6002], ["O", 0.0349, 0.5416, 0.9412], ["Si", 0.5777, 0.1532, 0.9274], ["Si", 0.1982, 0.9373, 0.7653], ["O", 0.4462, 0.3737, 0.5179], ["Si", 0.148, 0.1216, 0.8994], ["Si", 0.4122, 0.3168, 0.4746], ["Hf", 0.9035, 0.6367, 0.5404], ["Hf", 0.7186, 0.6887, 0.7113], ["Hf", 0.9923, 0.3034, 0.5562], ["O", 0.6609, 0.5734, 0.6602], ["O", 0.4596, 0.2263, 0.9164], ["O", 0.1871, 0.108, 0.8531], ["Hf", 0.3385, 0.3556, 0.9223], ["O", 0.6558, 0.6139, 0.4357], ["O", 0.4842, 0.4001, 0.4436], ["O", 0.9443, 0.3245, 0.6477], ["O", 0.1367, 0.116, 0.9858], ["O", 0.9541, 0.7597, 0.9484], ["O", 0.7783, 0.3564, 0.7823], ["Hf", 0.5671, 0.3249, 0.6256], ["O", 0.1289, 0.2174, 0.5807], ["O", 0.0196, 0.6629, 0.4993], ["O", 0.0079, 0.2289, 0.8221], ["O", 0.4578, 0.7335, 0.9382], ["O", 0.3576, 0.8594, 0.4426], ["O", 0.4003, 0.3556, 0.9824], ["Hf", 0.9421, 0.924, 0.7495], ["Si", 0.2947, 0.5589, 0.8421], ["Si", 0.1631, 0.0881, 0.6], ["O", 0.7985, 0.5813, 0.9443], ["O", 0.773, 0.7626, 0.6535], ["O", 0.3303, 0.48, 0.8809], ["Si", 0.6961, 0.6653, 0.6253], ["O", 0.0821, 0.4786, 0.4581], ["O", 0.9371, 0.8913, 0.5246], ["Si", 0.6693, 0.2796, 0.8013], ["O", 0.0898, 0.983, 0.5763], ["O", 0.6513, 0.5021, 0.507], ["O", 0.3602, 0.2055, 0.7174], ["O", 0.716, 0.2671, 0.649], ["Si", 0.766, 0.0119, 0.8166], ["O", 0.0499, 0.4077, 0.8689], ["O", 0.4205, 0.0408, 0.667], ["O", 0.2589, 0.6214, 0.4927], ["O", 0.675, 0.8709, 0.5493], ["O", 0.6031, 0.4051, 0.5753], ["O", 0.2561, 0.4966, 0.9552], ["O", 0.018, 0.75, 0.5759], ["O", 0.4681, 0.1784, 0.4752], ["O", 0.1505, 0.5878, 0.8378], ["Si", 0.9722, 0.2838, 0.8658], ["O", 0.6884, 0.2369, 0.9137], ["Si", 0.017, 0.5359, 0.8477], ["O", 0.6578, 0.2667, 0.5106], ["Si", 0.6146, 0.1632, 0.4787], ["O", 0.7541, 0.9711, 0.8625], ["Si", 0.3752, 0.828, 0.8283], ["O", 0.6083, 0.6309, 0.9836], ["O", 0.098, 0.8444, 0.7499], ["O", 0.1173, 0.0856, 0.6459], ["Si", 0.8444, 0.23, 0.6307], ["Si", 0.6368, 0.6303, 0.4852], ["O", 0.3561, 0.4296, 0.7275], ["O", 0.9379, 0.6226, 0.8782], ["O", 0.5051, 0.0148, 0.7406], ["O", 0.8477, 0.7962, 0.7267], ["Hf", 0.3451, 0.7752, 0.5011], ["Si", 0.9923, 0.0282, 0.6626], ["O", 0.7583, 0.7038, 0.5006], ["Si", 0.0661, 0.8696, 0.5475], ["O", 0.3834, 0.8979, 0.8699], ["Si", 0.9276, 0.6318, 0.9266], ["O", 0.9006, 0.9857, 0.8026], ["O", 0.9597, 0.4281, 0.7355], ["O", 0.3492, 0.8999, 0.9771], ["O", 0.7229, 0.1491, 0.8124], ["Si", 0.1268, 0.6111, 0.4718], ["O", 0.1866, 0.9938, 0.9192], ["O", 0.4221, 0.3552, 0.6568], ["Si", 0.5544, 0.8395, 0.5744], ["Si", 0.3298, 0.3357, 0.6925], ["O", 0.5203, 0.9425, 0.6061]]}, "definitions": "The barrier for holes is the channel's valence edge less the insulator's, and that for electrons is the insulator's conduction edge less the channel's. By our own rule, the glass's valence edge passes over one filled level for every 20 anions, which in oxides usually puts it 0.2 to 0.7 eV under the highest, and with nitrogen can put it further. Its conduction edge passes over up to as many empty levels that are spread over fewer than ten atoms.", "run_times": ["r²SCAN and HSE06 on the channel's crystal in our DFT code (8 atoms): 49 s on 16 vCPUs (AMD EPYC).", "melt, quench and vibrations of the glass with PET-MAD, 6 runs (111 atoms): 2,100 to 2,562 s each on 4 vCPUs (AMD EPYC).", "r²SCAN relaxation of the glass in our DFT code, 6 runs (111 atoms): 136 to 384 s each on 16 vCPUs (AMD EPYC, Intel Xeon).", "levels of the glass in our DFT code, once with HSE06 and twice with dielectric-dependent PBE0, 6 runs (111 atoms): 381 to 595 s each on 16 vCPUs (AMD EPYC, Intel Xeon).", "melt and quench of the insulator on the channel with PET-MAD, 10 runs (232 atoms): 593 to 1,825 s each on 16 vCPUs (AMD EPYC, Intel Xeon).", "r²SCAN relaxation of the stack in our DFT code, 10 runs (232 atoms): 193 to 755 s each on 16 vCPUs (AMD EPYC, Intel Xeon)."]}